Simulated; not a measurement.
{"formula": "KTl2Sn2Br7", "space_group": "Imm2", "property": "refractive index and optical absorption", "method": {"name": "r²SCAN+rVV10 by independent particles, moved to HSE06's gap, without excitons, local fields, phonons or spin–orbit coupling", "program": "dft", "known_error": "In our tests on 54 crystals with direct gaps over 1.2 eV, it missed the refractive index measured below the gap by 3% on average, while Abbe numbers were about a quarter too high, and absorption near the edge was often only half the measured."}, "notes": ["If p, d or f levels of Tl form a band edge, spin–orbit coupling mixes them, which can brighten a weak or forbidden transition, though not one that parity forbids.", "The onsets share the error of HSE06's gap. In our tests on ten halides of Tl or Pb, HSE06 without spin–orbit coupling missed the measured gap by 0.3 eV on average, either way.", "If this is a halide perovskite, its gap with the coupling is far too narrow: in our tests by 0.5 eV with germanium, and in static cubic cells by 1.1 to 2.1 with tin and 1.5 with lead.", "Coordinates of k are in the reciprocal axes of the conventional cell.", "The remaining notes are on the crystal's structure and ground state.", "Without spin–orbit coupling, the gap in r²SCAN+rVV10 of a halide of Tl or Pb is typically about 10% too narrow.", "With spin–orbit coupling a gap in r²SCAN+rVV10 is usually too narrow, so it needn't be nearer the real one than the gap without."], "caution": "Some of these results are doubtful; see the notes after them.", "structure": {"cell": {"a": 5.756, "b": 24.38, "c": 6.418}, "sites": [["K", "2a", 0, 0, 0], ["Tl", "4d", 0, 0.2906, 0.512], ["Sn", "4d", 0, 0.387, 0.909], ["Br", "2b", 0, 0.5, 0.7916], ["Br", "4d", 0, 0.1135, 0.3517], ["Br", "4d", 0, 0.2662, 1.034], ["Br", "4d", 0, 0.4163, 0.3101]], "relaxed_in": "r²SCAN+rVV10", "starting_structure": "a calculated one from the Alexandria database"}, "values": {"refractive_index_at_long_wavelengths": 2.23, "electronic_permittivity": 4.98, "refractive_index_at_589_nm": 2.59, "refractive_index_at_589_nm_by_polarisation": {"along a": 2.97, "along b": 2.41, "along c": 2.35}, "birefringence_at_long_wavelengths": 0.234, "birefringence_at_589_nm": 0.617, "abbe_number": null, "onset_of_direct_absorption_at_1_per_μm_eV": 2.27, "onset_above_band_gap_eV": 0.01, "onset_of_direct_absorption_at_10_per_μm_eV": 2.46, "direct_absorption_at_589_nm_per_μm": 0, "efficiency_of_an_ideal_solar_cell_0.5_μm_thick_by_direct_absorption_percent": 17.1}, "ground_state": {"method": "r²SCAN+rVV10", "program": "dft", "energy_above_hull_meV_per_atom": 81, "magnetic_order": "none"}, "notes_on_the_results": {"notes": ["Every transition is moved up by 0.33 eV, which makes the least direct gap 2.26 eV, as in HSE06. That is also its band gap.", "The transition across r²SCAN+rVV10's least direct gap, at the zone-boundary point k = (0.5, 0.5, 0.5), is weak: its Kane energy 2|p|²/m is 0.60 eV, as a mean over polarisations (0.00 along a, 0.00 along b and 1.8 along c). The first transition at that point whose mean Kane energy is 1 eV or more lies 0.04 eV higher.", "The polarisations' onsets lie close together: their spread, from where one reaches 1 per μm to where all do, is 0.07 eV.", "Up to 9 eV, the mean ε₂, smoothed by 0.1 eV, has a peak of 4.9 at 5.5 eV.", "The mean index rises by 0.4122 from 656 to 486 nm, for an Abbe number of 3.9, which doesn't count, since the crystal absorbs at or near those wavelengths.", "Sunlight (AM1.5G) offers 9.6 mA/cm² above the band gap of 2.26 eV, of which a film 500 nm thick on a mirror, with no reflection at its front, absorbs 9.5. With only the radiative loss of a perfect absorber with that gap, a film's efficiency would be 17.1%.", "Spin–orbit coupling, which is left out, narrows the least direct gap by 0.20 eV, and may move the onsets by as much. The absorption at 589 nm could then be much stronger."]}, "run_times": {"this_property": ["HSE06 single point with band energies (12 atoms, 25 k-points, bands at 5 k-points): 37 s on 16 vCPUs (Intel Xeon).", "r²SCAN+rVV10 single point with independent-particle optics (12 atoms, 48 k-points, 24-point k-mesh for the optics, 132 bands, k·p interpolation between the k-points): 51 s on 4 vCPUs (Intel Xeon).", "r²SCAN+rVV10 single point with independent-particle optics (12 atoms, 48 k-points, 1 k-point for the optics, 26 empty bands): 81 s on 4 vCPUs (Intel Xeon).", "Together these used 19 vCPU-minutes."]}}